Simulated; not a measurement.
{"formula": "La6Sb3As2Te", "space_group": "C2/m", "property": "Bader charges", "method": {"name": "r²SCAN+rVV10, with Bader's analysis of the density", "program": "our DFT code", "known_error": "In our tests on over 100 crystals, our DFT code's and VASP's mean charges of an element differed by 0.01 e in the median, and by about 0.3 e at most, in perchlorates, where our DFT code's match a calculation with all the electrons."}, "notes": ["A Bader charge is not an oxidation state: in a salt it's usually smaller, and in an alloy it also counts how the atoms share the space.", "Our own script averages the atoms' charges, and gives any maximum of the density on a bond between two like atoms of a non-metal or metalloid to those atoms.", "Electrons between the atoms, as in an electride, count as an atom's unless the density has a maximum there.", "The values leave out spin–orbit coupling."], "values": {"mean_charges_e": {"La": 1.61, "Sb": -1.62, "As": -1.74, "Te": -1.33}, "mean_basin_volumes_Å3": {"La": 24.0, "Sb": 43.8, "As": 37.8, "Te": 42.0}}, "structure": {"cell": {"a": 19.703, "b": 4.519, "c": 9.068, "beta": 103.15}, "sites": [["La", "4i", 0.1705, 0, 0.0756], ["La", "4i", 0.1704, 0, 0.5967], ["La", "4i", 0.4944, 0, 0.2413], ["Sb", "2a", 0, 0, 0], ["Sb", "4i", 0.3367, 0, 0.6668], ["As", "4i", 0.3326, 0, 0.1662], ["Te", "2c", 0, 0, 0.5]], "relaxed_in": "r²SCAN+rVV10", "starting_structure": "a calculated one from the Alexandria database"}, "ground_state": {"method": "r²SCAN+rVV10", "program": "our DFT code", "energy_above_hull_meV_per_atom": 20, "magnetic_order": "none"}, "run_times": {"this_property": ["Our DFT code, r²SCAN+rVV10 single point with Bader charges (12 atoms, 270 k-points): 34 s on 16 vCPUs (AMD EPYC)."]}}